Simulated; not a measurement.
{"formula": "Ba4InIrO8", "space_group": "Cmmm", "property": "lattice thermal conductivity", "of": {"temperature_K": 300}, "method": {"name": "the phonons' Boltzmann equation with three-phonon, four-phonon and isotope scattering but none by spins, and wave-like tunnelling between branches, on forces from r²SCAN", "program": "The DFT code, phono3py 4.13 and FourPhonon 1.3, with our own scripts for the force constants", "known_error": "Our test against measurement left out runs that failed such a check."}, "notes": ["The crystal is taken as perfectly ordered, and any mixing of its elements on one kind of site, as in a solid solution, would usually lower the conductivity, and greatly if their masses differ widely.", "An element's sites are numbered in the order in which the structure lists them.", "Wavevectors q are in the reciprocal axes of the conventional cell. After ≡ comes the shortest equivalent one.", "The values leave out spin–orbit coupling.", "The remaining notes are on the crystal's structure and ground state.", "The magnetic orders were compared without spin–orbit coupling, which is strong on Ir, and can change which is lowest.", "r²SCAN can choose the wrong magnetic order, or give one to a crystal that really has none."], "caution": "Some of these results are doubtful; see the notes after them.", "structure": {"cell": {"a": 5.904, "b": 13.144, "c": 5.906}, "sites": [["Ba", "4i", 0, 0.3572, 0], ["Ba", "4j", 0, 0.1421, 0.5], ["In", "2a", 0, 0, 0], ["Ir", "2c", 0.5, 0, 0.5], ["O", "4i", 0, 0.1606, 0], ["O", "4j", 0, 0.3515, 0.5], ["O", "8o", 0.2582, 0, 0.2645]], "relaxed_in": "r²SCAN", "starting_structure": "a guess, made by putting other elements into another crystal's structure, and relaxing or resizing it with learned potentials"}, "values": {"conductivity_W_per_m_K": null}, "ground_state": {"method": "r²SCAN", "program": "dft", "energy_above_hull_meV_per_atom": 0, "magnetic_order": "antiferromagnetic"}, "notes_on_the_results": {"notes": ["Those differ slightly, which adds to the error of any difference between the runs, and can by itself fail a check.", "The conductivity isn't settled, since the fitted force constants miss the cubic forces by 26.7%, where the limit is 25%. That is a failure of the fit, which in a magnet or a metal can come of the electrons changing their state as the atoms move.", "The solution itself came to 3.31 W/(m K), as a mean over directions. That and the figures below may be far off, and count as no values. The force constants were fitted to the forces in 50 randomly displaced supercells, with Born charges found by perturbation theory with PBEsol+U, on the crystal as relaxed in that, with a U of 2.5 eV on Ir.", "By direction, the solution came to 3.64 W/(m K) along a, 2.88 along b and 3.40 along c.", "The forces are those of the antiferromagnetic state that was calculated, at 0 K. Its spins then have less symmetry than the crystal, so the fit averages the force constants over their domains, and misses the harmonic forces by 8.1%. Heat that the spins carry is left out, and so is their scattering of phonons. That scattering would lower the lattice's part, above all where the spins are disordered. In our test at 300 K, MnF₂, MnO and MnTe, and NiO and Fe₂O₃ with a U, came out at 0.7 to 1.4 times their measured conductivities, but Cr₂O₃ at 3.4 times.", "The heat capacity is 2.18 MJ/(m³ K). In displacements as large as classical thermal motion's, the cubic forces are 18% of the harmonic ones. The strongest bonds set that figure, which says little of a loosely held atom. Over all the modes, most of which carry little heat, the phonons' widths are on average 3.5% of their frequencies. Four-phonon collisions make 7% of the scattering of those that carry the heat.", "Half of the heat is carried by phonons below 48 cm⁻¹, and nine tenths below 169, in a spectrum that reaches 709 and whose widest gap runs from 380 to 415. Half is carried by free paths of over 31 nm, in modes that hold 0.82% of the heat capacity. Half is carried by phonons that are faster than 2.3 km/s, and half by those that live longer than 11 ps. These medians follow whichever modes still carry the heat, so more scattering can raise them.", "By frequency, in steps of 50 cm⁻¹ from zero, the shares of the heat are 54, 27, 7, 4, 2 and 1%, with 4% above 300. By branch, counted from the lowest at each wavevector, the first 6 carry 28, 24, 23, 1, 1 and 1%, and the other 36 together 21%.", "These are the 8 modes with the largest shares of the heat on this mesh of 486 wavevectors, each with its number of equivalent wavevectors, its frequency, speed and lifetime, and their joint share: branch 3 at q = (1/9, 0, 0), ×2, 30 cm⁻¹, 4.7 km/s, 35 ps, 3.0%; branch 3 at q = (1/9, 1/3, 1/9), ×8, 56 cm⁻¹, 4.2 km/s, 10 ps, 2.6%; branch 3 at q = (0, 1/3, 1/9), ×4, 48 cm⁻¹, 4.3 km/s, 16 ps, 2.5%; branch 3 at q = (0, 0, 1/9), ×2, 29 cm⁻¹, 4.5 km/s, 32 ps, 2.5%; branch 1 at q = (0, 1/3, 0), ×2, 19 cm⁻¹, 2.1 km/s, 94 ps, 2.5%; branch 1 at q = (0, 0, 1/9), ×2, 15 cm⁻¹, 2.4 km/s, 110 ps, 2.4%; branch 3 at q = (0, 1/3, 0), ×2, 41 cm⁻¹, 4.7 km/s, 19 ps, 2.4%; branch 3 at q = (1/9, 1/3, 0), ×4, 49 cm⁻¹, 4.3 km/s, 15 ps, 2.4%. The modes nearest Γ also stand for the longer waves that the mesh misses, so their shares, and those of the lowest frequencies, depend on the mesh.", "It would be 8% higher without four-phonon scattering, the same with one isotope of each element, and the same by relaxation times, which treat every collision as resisting the flow. Tunnelling between modes gives 10% of it, or 0.32 W/(m K), which is left out of the shares of the heat above. Our own correction for the longest sound waves, which phono3py's mesh samples poorly, gives 14% of the conductivity. In grains of 100 nm, whose walls scatter every phonon, it is 2.40 W/(m K), or 73% as much. That includes 0.32 W/(m K) of tunnelling, which was calculated again with the walls' scattering added to the modes' widths. Of the heat in those grains, tunnelling aside, half is carried below 57 cm⁻¹ and nine tenths below 204, and the lowest three branches carry 65%. With tunnelling, the conductivity within such a grain is 2.75 W/(m K) along a, 1.93 along b and 2.52 along c. Tunnelling isn't calculated again for the mean values without four-phonon scattering and with one isotope of each element, but is held at 0.32 W/(m K).", "By the fitted force constants, the lowest optical mode at Γ is 75 cm⁻¹, moving the atoms mostly along c, with 70% of its kinetic energy on Ba (65% on Ba2) and 30% on O (15% on O1); and the lowest mode of the waves that double the cell, at the zone-boundary point q = (1, 0, 0) ≡ (0, 1, 0), is 44 cm⁻¹, moving the atoms mostly along c, with 52% of its kinetic energy on Ba (29% on Ba2 and 23% on Ba1), 22% on Ir, 14% on In and 12% on O. A mode can be low because its atoms are heavy, so these shares needn't show which atom is held most loosely.", "A separate calculation of its harmonic spectrum, by frozen waves, found no imaginary mode at its own wavevectors.", "The remaining notes are on the crystal's structure and ground state.", "Without a U, the gap in r²SCAN of a compound with moments on an open d shell can be several times too narrow.", "By the formula's charges, its Ir has four 5d electrons, and in an octahedron spin–orbit coupling usually leaves such an ion with no moment (J = 0). So the real crystal may well have no moments on Ir, and no order of them. In our tests K₂OsBr₆ and Ba₂YIrO₆ kept their moments even with the coupling, though both are really non-magnetic (Warzanowski et al., doi:10.1103/PhysRevB.108.125120, 2023; and Hammerath et al., arXiv:1707.06027, 2017)."]}, "run_times": {"this_property": ["Drawing of randomly displaced supercells: 2 s on 4 vCPUs (Intel Xeon).", "r²SCAN single point, 53 runs (spin-polarised): from 2.1 min (84 atoms, 18 k-points) to 13 min (140 atoms, 3×3×3 k-mesh) on 16 vCPUs, summing to 4.7 h.", "r²SCAN single point, with its SCF unconverged (140 atoms, 12 k-points, spin-polarised): 93 min on 16 vCPUs (AMD EPYC).", "r²SCAN single point (140 atoms, 12 k-points, spin-polarised): 2.1 h on 32 vCPUs (Intel Xeon).", "PBEsol+U single point, 6 runs (28 atoms, 18 k-points, spin-polarised): 16 to 23 s each on 4 vCPUs (AMD EPYC), summing to 2.0 min.", "PBEsol+U single point, 2 runs (28 atoms, spin-polarised): 20 s (100 k-points) and 21 s (96 k-points) on 16 vCPUs (AMD EPYC).", "PBEsol+U search for the lowest filling of the orbitals (28 atoms, 9 k-points, spin-polarised, light settings): 80 s on 4 vCPUs (AMD EPYC).", "PBEsol+U relaxation (28 atoms, 45 k-points, spin-polarised, 6 steps): 23 s on 16 vCPUs (AMD EPYC).", "PBEsol+U single point with band energies, 2 runs (28 atoms, 100 k-points, spin-polarised): 31 s (bands at 46 k-points) and 52 s (bands at 106 k-points) on 16 vCPUs (AMD EPYC).", "PBEsol+U DFPT permittivity and Born charges with their ground state (28 atoms, 100 k-points, further k-points of its own for the field's response, spin-polarised): 4.5 min on 16 vCPUs (Intel Xeon).", "phono3py and FourPhonon, phonon Boltzmann transport with three-phonon scattering and randomly sampled four-phonon processes, after a fit of force constants to given forces (14 atoms, 486 three-phonon q-points): 4.6 min on 16 vCPUs (AMD EPYC).", "Together these used 169 vCPU-hours."]}}